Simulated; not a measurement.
{"formula": "Cs2MoSe4", "space_group": "Pnma", "property": "relaxed structure and formation energy", "method": {"name": "r²SCAN+rVV10", "program": "dft"}, "notes": ["The hull is built from a list of measured and predicted phases of these elements, in the same method. Most of those were relaxed by a learned potential and then loosely by DFT, which in a few left the potential's cell as it was.", "In our tests the cohesive energies of 22 transition metals missed by 0.4 eV per atom on average, and a compound carries its elements' errors in proportion.", "A label such as Cs1 counts that element's sites, in the structure's order.", "The formation energy is relative to bcc Cs, bcc Mo and trigonal Se.", "Our list of phases has no other structure of this formula, so none was compared.", "The gap in r²SCAN+rVV10 is typically 20 to 30% too narrow, by our tests."], "structure": {"cell": {"a": 10.344, "b": 7.436, "c": 13.044}, "sites": [["Cs", "4c", 0.0413, 0.25, 0.1616], ["Cs", "4c", 0.3404, 0.25, 0.8961], ["Mo", "4c", 0.2489, 0.25, 0.5797], ["Se", "4c", 0.2087, 0.25, 0.4054], ["Se", "4c", 0.4698, 0.25, 0.6124], ["Se", "8d", 0.1552, -0.0014, 0.652]], "relaxed_in": "r²SCAN+rVV10", "before_relaxation": {"source": "a calculated one from the Materials Project", "space_group": "Pnma", "cell": {"a": 10.525, "b": 7.545, "c": 13.292}, "sites": [["Cs", "4c", 0.0428, 0.25, 0.1623], ["Cs", "4c", 0.3382, 0.25, 0.8921], ["Mo", "4c", 0.2471, 0.25, 0.576], ["Se", "4c", 0.2134, 0.25, 0.404], ["Se", "4c", 0.4636, 0.25, 0.6108], ["Se", "8d", 0.1535, 0.0013, 0.6451]]}}, "values": {"formation_energy_eV_per_atom": -1.039, "energy_above_hull_meV_per_atom": 0, "cohesive_energy_eV_per_atom": 3.66, "band_gap_eV": 1.39, "gap_is_direct": true, "least_direct_gap_eV": 1.39, "density_g_per_cm3": 4.49, "volume_Å3_per_atom": 35.83, "magnetic_order": "none", "dimensions_of_bonding": 3, "is_polar": false, "nearest_neighbours_Å": {"Mo–Se": 2.31, "Cs–Se": 3.55}, "neighbours": {"Cs1": "9 Se at 3.55 to 3.77 Å", "Cs2": "10 Se at 3.75 to 4.16 Å [1 more Se at 4.61 Å]", "Mo": "4 Se (3 at 2.31 and 1 at 2.33 Å) [MoSe₄ tetrahedron]", "Se1": "1 Mo at 2.31 Å and 4 Cs (1 at 3.55, 1 at 3.62 and 2 at 3.75 Å)", "Se2": "1 Mo at 2.33 Å and 5 Cs at 3.65 to 3.94 Å", "Se3": "1 Mo at 2.31 Å and 5 Cs at 3.65 to 4.16 Å"}, "lowest_mixture_of_other_formulas": [{"formula": "Cs3MoSe4", "space_group": "Pnma", "share_of_atoms": 0.457, "formation_energy_eV_per_atom": -1.133, "structure_is_by_analogy": true}, {"formula": "Cs2Se3", "space_group": "Cmc2_1", "share_of_atoms": 0.286, "formation_energy_eV_per_atom": -1.013, "structure_is_from": "the Materials Project"}, {"formula": "MoSe2", "space_group": "R3m", "share_of_atoms": 0.257, "formation_energy_eV_per_atom": -0.754, "structure_is_from": "the Materials Project"}], "energy_above_that_mixture_meV_per_atom": -38}, "notes_on_the_results": {"notes": ["DFT reaches this structure both by itself and after a learned potential has taken the relaxation's first steps. No distortion of lower symmetry was looked for, except any that an order of spins or orbitals brings, so the crystal may be unstable against one.", "No moments survive from a start with parallel spins.", "The band gap is direct, at Γ."], "on_the_method": {"known_error": "On compounds with a large volume per atom in our tests, it missed measured formation enthalpies by 0.06 eV per atom and volumes by 1.7% on average. Its competing phases and elements may have used any of our builds. Put on one zero, their energies agreed within 0.13 meV per atom in nine of ten, but about one magnetic run in fifty ended in another state."}}, "run_times": {"relaxation_and_ground_state": ["The learned potential PET-MAD, first guess at the structure, which DFT may not use (28 atoms): 12 s on 4 vCPUs (Intel Xeon).", "r²SCAN+rVV10 single point, 2 runs (28 atoms, 12 k-points, spin-polarised): 20 to 21 s each on 16 vCPUs (AMD EPYC).", "r²SCAN+rVV10 relaxation, 3 runs (28 atoms): from 21 s (54 k-points, 2 steps) to 26 s (12 k-points, 6 steps) on 16 vCPUs (AMD EPYC), summing to 69 s.", "r²SCAN+rVV10 single point with band energies, 2 runs (28 atoms, 12 k-points): 12 s (bands at 9 k-points) and 15 s (bands at 27 k-points) on 16 vCPUs (AMD EPYC).", "Together these used 37 vCPU-minutes."]}}